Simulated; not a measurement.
{"step": "N2H4* → 2 NH2*", "covered_by": "CH2CHCHCH2*, 2 in the cell, or 1.8 a nm²", "face": "Mo(110)", "about": "Part of a network of reactions for the thermal atomic layer deposition of Mo on itself. The slab was cut from the crystal at rev-vdW-DF2's lattice (a = 3.149 Å), and is 6.7 Å thick, with its lowest 50% of atoms held. In rev-vdW-DF2's tests of this slab with Cl, CO and an adatom, a finer k-mesh than the energies' moved an energy of adsorption by up to 0.03 eV (1.5%), a wider cell (where the site was the same) by 0.02 eV (0.8%), and more held layers by 0.02 eV (0.9%), where the percentages are of those energies' mean size. ", "method": "Plane-wave PAW DFT in our DFT code. rev-vdW-DF2 made the structures and vibrations, from starts that learned potentials proposed, and r²SCAN+rVV10, optB88-vdW and RPBE are single points on those structures. optB88-vdW is close kin to rev-vdW-DF2, so their agreement shows little. RPBE has no dispersion, so it binds large fragments too weakly, to the slab and to each other. A star marks what is adsorbed. Energies are electronic, with no zero-point energy unless they say so. PET-MAD ran with D3 dispersion. The slab is Mo64, with its lowest 32 atoms held, in a cell of 1.12 nm² by 22.5 Å, with a dipole correction. Its k-mesh is 2×2 shifted for structures and 3×3 for energies, which are extrapolated from a Gaussian smearing of 0.2 eV. Each energy had a search for lower electronic states. rev-vdW-DF2's also tested for a magnet, and the other methods have spin only where it found one. In a bond or a structure the slab's atoms are marked (s) and the layer's (l), and z is from the slab's highest atom under the layer alone. Atoms count as bonded within 1.22 times the sum of their covalent radii plus 0.1 Å, and hollows of different stacking aren't told apart. Wavenumbers are with the slab held still, so by the reduced mass the stretch of a bond to one of its atoms is too low, by up to about half where that atom is much the lighter. The layer is held still too, so the stretch of a heavy atom's bond to one of its light atoms can be several times too low. The layer's copies are spectators, and whatever the equation names is added to them. Every structure has that same count, which stay whole on the slab but are arranged anew, and its energy is taken against the layer alone, as its own search arranged it, which needn't be the lowest way. What is added can squeeze the spectators into the rest of a small cell, which can cost more than on a wide face at this coverage. Only a metal atom that is added, bare or in a complex, may bond to spectators, and not if one of its ligands is their like. Any other bond to one counts as another species, and so as another step. Whether such a layer would form, or last at a process's temperature, isn't tested here. Each reactant and product is at its lowest found, in a cell of its own with the whole layer.", "the_layer_alone_in_rev-vdW-DF2": {"copies_by_their_bonds": {"C to 2 Mo (×4); H to 1 Mo": 1, "C to 1 Mo; C to 2 Mo (×2); C to 3 Mo; H to 1 Mo (×2)": 1}}, "search": "The learned potential PET-MAD began 18 scans and 40 guesses with the bonds half made, tried tops in 112 further arrangements of the spectators, and refined the lowest. DFT tried 3 of its lowest paths, and a lower one may exist. Moves between sites, of the spectators too, are taken to be faster than the step.", "known_errors": ["Against 15 barriers of small molecules on Ru, Rh, Ir and NiAl, derived from measurements (three are those of functionals that match molecular beams, one of them RPBE), the mean absolute error was 0.41 eV (46% of the mean size) in rev-vdW-DF2, 0.50 (55%) in r²SCAN+rVV10, 0.35 (39%) in optB88-vdW and 0.16 (18%) in RPBE. On average rev-vdW-DF2 put the 7 from the gas 0.56 eV (77%) too low, the 5 splittings on the surface 0.29 eV (31%) too low and the 3 recombinations 0.28 eV (22%) too high. In rev-vdW-DF2, 29 differences between them of over 0.2 eV (0.87 on average) were 58% off, and 86% had the right sign. So rev-vdW-DF2 missed our pass mark (0.2 eV and 25%, with differences under 50% off and 85% right in sign). RPBE met it. Trends between faces are barely tested. No measured case had a halogen, a precursor or a large ligand, or was on Mo or a silicide.", "That check is of clean faces. Among spectators only two values were checked, water's binding among O on Ru and CO's barrier to burning among O on Rh (with 0.44 of a layer, against the measured 0.5), and the mean absolute error was 0.18 eV (20% of the mean size) in rev-vdW-DF2, 0.33 (37%) in r²SCAN+rVV10, 0.18 (21%) in optB88-vdW and 0.27 (30%) in RPBE. These are too few for a pass.", "A lower arrangement may exist. A fragment that is no step's reactant has seldom had such a start.", "Of 161 random states and tops on covered faces, a search twice as long from another seed found one lower by over 0.1 eV for 29 (18%), by 1.12 eV at most, and only a higher one for 25. It found one for 1 of the 2 that had none.", "In 14 random cases with no spin in the narrower cells, VASP's r²SCAN+rVV10 gave the saddles' heights over their two ends within 0.008 eV of this program's on average (1.0% of their mean size), and 0.04 eV at worst."], "outcome": "The top is a saddle that was converged on DFT's forces, with a negative curvature along its mode. DFT relaxations from its two sides gave the structures before and after it. Those could stop at 0.05 eV/Å, so either may be a shelf and no true minimum.", "top_above_the_reactants_eV": {"covered": {"rev-vdW-DF2": 0.27, "r²SCAN+rVV10": 0.35, "optB88-vdW": 0.18, "RPBE": 0.21, "range": "0.17 eV, 67% of their mean size (0.17 eV without RPBE)"}, "clean": {"rev-vdW-DF2": 0.28, "r²SCAN+rVV10": 0.39, "optB88-vdW": 0.24, "RPBE": 0.27}}, "top_above_the_free_molecule_eV": {"covered": {"rev-vdW-DF2": -1.13, "r²SCAN+rVV10": -1.15, "optB88-vdW": -1.2, "RPBE": -0.25, "range": "0.95 eV, 102% of their mean size (0.07 eV without RPBE)", "signs": "agree"}, "clean": {"rev-vdW-DF2": -1.45, "r²SCAN+rVV10": -1.49, "optB88-vdW": -1.47, "RPBE": -0.64}}, "top_above_the_products_eV": {"covered": {"rev-vdW-DF2": 3.34, "r²SCAN+rVV10": 3.65, "optB88-vdW": 3.23, "RPBE": 3.09, "range": "0.56 eV, 17% of their mean size (0.42 eV without RPBE)"}, "clean": {"rev-vdW-DF2": 2.93, "r²SCAN+rVV10": 3.17, "optB88-vdW": 2.94, "RPBE": 2.84}}, "reaction_energy_eV": {"covered": {"rev-vdW-DF2": -3.07, "r²SCAN+rVV10": -3.3, "optB88-vdW": -3.06, "RPBE": -2.87, "range": "0.43 eV, 14% of their mean size (0.24 eV without RPBE)", "signs": "agree"}, "clean": {"rev-vdW-DF2": -2.65, "r²SCAN+rVV10": -2.78, "optB88-vdW": -2.7, "RPBE": -2.57}}, "rise_of_the_top_from_the_clean_face_eV": {"rev-vdW-DF2": 0.32, "r²SCAN+rVV10": 0.33, "optB88-vdW": 0.27, "RPBE": 0.39, "range": "0.12 eV, 37% of their mean size (0.06 eV without RPBE)", "signs": "agree"}, "rates": {"about": "By transition-state theory, at kT/h over the highest in free energy of the top and the two sides, with no tunnelling, diffusion or count of equivalent paths. Where two fragments meet, a constant is per site, and is to be multiplied by both coverages. The adsorbate's atoms vibrate harmonically on a rigid slab, with imaginary modes and those under 50 cm⁻¹ raised to that, which understates the entropy of what is loosely bound. They leave out the layer's own vibrations and the entropy of its arrangements.", "°C": [200, 300, 400], "forward": {"rev-vdW-DF2_zero_point_change_to_the_top_eV": -0.08, "rev-vdW-DF2_prefactor_over_the_top_at_300_°C_per_s": "7.7e+12", "log10_rate_constant_per_s": {"rev-vdW-DF2": [10.8, 11.2, 11.5], "r²SCAN+rVV10": [10.0, 10.5, 10.9], "optB88-vdW": [11.8, 12.0, 12.2], "RPBE": [11.4, 11.7, 11.9], "range": [1.8, 1.5, 1.3], "range_without_RPBE": [1.8, 1.5, 1.3]}}, "backward": {"rev-vdW-DF2_zero_point_change_to_the_top_eV": 0.01, "rev-vdW-DF2_prefactor_over_the_top_at_300_°C_per_s": "1.1e+13", "log10_rate_constant_per_s": {"rev-vdW-DF2": [-22.6, -16.4, -12.0], "r²SCAN+rVV10": [-25.9, -19.1, -14.3], "optB88-vdW": [-21.5, -15.5, -11.2], "RPBE": [-19.9, -14.2, -10.1], "range": [6.0, 4.9, 4.2], "range_without_RPBE": [4.4, 3.6, 3.1]}}, "from_the_gas": {"about": "Of an ideal gas that is trapped at every collision, and then either leaves or takes this step, on 15 sites a nm². It assumes a free way to where the path begins, which may be a ready hole in the layer, so the real chance may be orders of magnitude lower.", "collisions_per_site_and_s_at_10_Pa": [14000.0, 13000.0, 12000.0], "log10_chance_per_collision_if_the_way_in_is_free": {"rev-vdW-DF2": [0.0, 0.0, 0.0], "r²SCAN+rVV10": [0.0, 0.0, 0.0], "optB88-vdW": [0.0, 0.0, 0.0], "RPBE": [-1.4, -1.7, -2.0], "range": [1.4, 1.7, 2.0], "range_without_RPBE": [0.0, 0.0, 0.0]}}}, "in_rev-vdW-DF2": {"apart": {"N2H4*": "N to 1 Mo (×2)", "NH2*": "N to 2 Mo"}, "along_the_path": {"before": {"eV_against_the_top_on_the_structures_mesh": -0.19, "parting_N1–N4_Å": 1.47, "bonded": "N to 1 Mo (×2)"}, "top": {"eV_against_the_top_on_the_structures_mesh": 0.0, "parting_N1–N4_Å": 1.75, "bonded": "N to 1 Mo (×2)"}, "after": {"eV_against_the_top_on_the_structures_mesh": -2.44, "parting_N1–N4_Å": 4.25, "bonded": "N to 1 Mo; N to 2 Mo"}}, "at_the_top": {"bonds_to_the_slab_Å": {"N1–Mo(s)": [2.17], "N4–Mo(s)": [2.19]}, "own_bonds_Å": {"N1–H2": 1.03, "N1–H3": 1.03, "N1–N4": 1.75, "N4–H5": 1.03, "N4–H6": 1.03}, "bader_charge_e": -0.19, "bader_charges_e": {"N1": -0.83, "H2": 0.36, "H3": 0.39, "N4": -0.82, "H5": 0.36, "H6": 0.36}, "work_function_eV": {"the_layer_alone": 3.87, "with_it": 3.22}, "wavenumbers_cm-1": "564i 137 160 195 373 380 471 493 829 920 930 941 1440 1477 3295 3313 3396 3416", "to_the_nearest_spectators_Å": ["H3–C(l) 2.35", "H5–H(l) 2.89"], "structure_Å": "N1 0.00 0.00 2.07; H2 0.24 0.81 2.65; H3 0.27 -0.86 2.56; N4 -1.75 -0.03 2.07; H5 -2.00 -0.87 2.62; H6 -2.02 0.79 2.62; Mo(s) 0.51 -0.02 -0.04; Mo(s) -2.27 0.01 -0.05; C(l) 0.92 -3.08 2.15; H(l) -2.57 -3.70 2.42"}}, "doubts": ["The barrier to getting through the layer from the gas has no estimate here, and may be what limits this step."], "run_times": ["a search for a fragment's layers with the learned potential PET-MAD (114 atoms): 840 s on 16 vCPUs (AMD EPYC).", "anneals by molecular dynamics, and relaxations with a learned potential, and not DFT (84 atoms): 120 s on one shared H100.", "relaxations with a learned potential, and not DFT (84 atoms): 2 s on one shared H100.", "rev-vdW-DF2 relaxation of a slab in our DFT code, 5 runs (84 atoms): 75 to 103 s each on 16 vCPUs (AMD EPYC, Intel Xeon).", "rev-vdW-DF2 single point on a slab in our DFT code, with a search for lower electronic states, 4 runs (84 to 90 atoms): 33 to 415 s each on 16 vCPUs (AMD EPYC).", "a search for a fragment's poses with the learned potential PET-MAD (70 atoms): 176 s on 16 vCPUs (AMD EPYC).", "a search for a step's saddles with the learned potential PET-MAD, 2 runs (70 to 90 atoms): 758 to 1,128 s each on 16 vCPUs (AMD EPYC).", "a search for a fragment's poses among spectators with the learned potential PET-MAD (90 atoms): 425 s on 16 vCPUs (Intel Xeon).", "rev-vdW-DF2 search for a saddle and its ends in our DFT code, with the learned potential PET-MAD choosing the steps (90 atoms): 1,769 s on 16 vCPUs (Intel Xeon).", "r²SCAN+rVV10 single point on a slab in our DFT code, with a search for lower electronic states, 2 runs (84 to 90 atoms): 191 to 206 s each on 16 vCPUs (AMD EPYC, Intel Xeon).", "optB88-vdW single point on a slab in our DFT code, with a search for lower electronic states, 2 runs (84 to 90 atoms): 70 to 94 s each on 16 vCPUs (AMD EPYC, Intel Xeon).", "RPBE single point on a slab in our DFT code, with a search for lower electronic states, 2 runs (84 to 90 atoms): 57 to 62 s each on 16 vCPUs (AMD EPYC).", "rev-vdW-DF2 force constants of an adsorbate by finite differences in our DFT code (90 atoms): 718 s on 16 vCPUs (AMD EPYC)."]}